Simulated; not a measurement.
{"material": "amorphous Mg₀.₇B₀.₃O₁.₁₅ on monolayer WS₂", "family": "amorphous insulators on monolayer channels", "design": {"channel": "WS2", "host": "Mg", "guest": "B", "share": 0.3, "nitrogen": 0}, "what": "one periodic stack of amorphous Mg₀.₇B₀.₃O₁.₁₅ and monolayer WS₂, with two interfaces", "formula": "Mg47W12B20H8O81S24", "method": "A stack is periodic, with one perfect trigonal prismatic sheet of 12 formula units between the two faces of a film of the insulator. The film was melted and quenched alone by the learned potential PET-MAD, with every mass set to 25 u, and four hydrogens on each face, which extra anions balance (two H₂O in an oxide). Restraints kept it within 21 Å, the anions apart, and each hydrogen on an anion near its face. That potential, with D3's dispersion, laid the sheet on the film and set the stack's height. Then r²SCAN+rVV10 relaxed its atoms for up to about eight steps at Γ, and r²SCAN at one other k-point lined up the sheet and the film's middle by the potentials at their atoms. The insulator's edges are medians over 6 cells of the glass alone, which PET-MAD quenched and r²SCAN relaxed. They are from PBE0 with 1/ε∞ of exact exchange, in one snapshot of PET-MAD's zero-point and 300 K vibrations. The sheet is cut from the 2H crystal, as r²SCAN+rVV10 relaxes that. Its edges are the free sheet's in HSE06, each moved as spin–orbit coupling moves r²SCAN's. The code is our DFT code, but for the crystal, the spin–orbit shifts and the glass's ε∞, which are VASP's.", "check_against_measurements": {"summary": "This method failed its check, against 20 barriers for holes by photoemission on MoS₂ and WS₂ of one or more layers. A change of insulator was 1.31 eV off (root mean square), where 0.5 was allowed and predicting no change gives 1.28. The values were 1.0 eV off, and the worst, one each of TiO₂ and ZnO, 2.5 eV. Three changes of channel on silica were 0.95 eV off, against 0.57. Six conduction edges by internal photoemission were from 0.4 eV too low to 1.4 eV too high. These figures are from before hydrogen was tethered to the anions in the melt. The channel's gap, which the barrier for electrons subtracts, is unchecked, as are the density, the permittivity and the bonds.", "properties": {}}, "caveats": ["The barriers rest on the dipoles of the film's faces, which the potential and the assumed amount of hydrogen set, and the standard errors leave that out. The potential feels no long-range field, and nothing keeps a film unpolarised. So a stack's barriers are for the film's middle, between faces whose own can differ by 2 eV. An insulator that is grown on a sheet may meet it quite differently, and its screening of the sheet's gap isn't included.", "A stack has a gap if r²SCAN gives it over 0.3 eV at its one k-point. The others are averaged in, and the mean is unsound if they are the majority.", "By our own rule, a cell is partly crystallised if its cations' strongest Bragg peak is over half a perfect crystal's. Glassy ones have 0.15 to 0.4 of it, and some lie between.", "The hybrid's gaps of these glasses can miss those of real films by about 2 eV either way. Silica's is 9.9 eV against a measured 8.9 (Afanas'ev and Stesmans, 2000).", "The quick quench leaves defects in some films, such as molecules of water, or silicon with under four anions."], "this_stack": {"electron_barrier_ev": 3.458, "hole_barrier_ev": 1.496, "r2scan_gap_at_one_k_point_ev": 1.563}, "mean_of_all_stacks": {"electron_barrier_ev": 3.022, "hole_barrier_ev": 1.932, "percent_with_a_gap": 100.0}, "partly_crystallised": false, "strongest_bragg_peak_of_the_cations": 0.156, "closest_pair_across_without_hydrogen": {"atoms": "S–O", "angstrom": 2.93}, "hydrogens_on_no_anion": 0, "quench_ps": 15.0, "structure_from_learned_potential": {"lattice_angstrom": [[10.97, 0.0, 0.0], [-5.485, 9.5, 0.0], [0.0, 0.0, 25.528]], "sites_fractional": [["W", 0.1818, 0.6956, 0.0609], ["S", 0.8482, 0.361, 0.9997], ["S", 0.8483, 0.3617, 0.1217], ["W", 0.3487, 0.0281, 0.0621], ["S", 0.0153, 0.6959, 0.9997], ["S", 0.0148, 0.6933, 0.1225], ["W", 0.1817, 0.1949, 0.0619], ["S", 0.8502, 0.8617, 0.0005], ["S", 0.8472, 0.8606, 0.1232], ["W", 0.3486, 0.5281, 0.0602], ["S", 0.0147, 0.1936, 0.0003], ["S", 0.0145, 0.1962, 0.1224], ["W", 0.5157, 0.8619, 0.0612], ["S", 0.1813, 0.5286, 0.9993], ["S", 0.1827, 0.5293, 0.1209], ["W", 0.5148, 0.3614, 0.0612], ["S", 0.1818, 0.0278, 0.001], ["S", 0.1825, 0.0292, 0.1235], ["W", 0.6823, 0.6948, 0.0609], ["S", 0.3478, 0.3597, 0.9999], ["S", 0.3486, 0.3635, 0.122], ["W", 0.8484, 0.0271, 0.0619], ["S", 0.516, 0.6956, 0.9994], ["S", 0.5145, 0.6949, 0.1209], ["W", 0.6824, 0.1946, 0.0609], ["S", 0.3496, 0.863, 0.0006], ["S", 0.3486, 0.8606, 0.1227], ["W", 0.8484, 0.5282, 0.0609], ["S", 0.5144, 0.194, 0.0005], ["S", 0.5177, 0.1959, 0.122], ["W", 0.0149, 0.861, 0.0623], ["S", 0.6811, 0.5271, 0.9997], ["S", 0.6814, 0.5279, 0.1222], ["W", 0.0147, 0.3616, 0.0607], ["S", 0.6828, 0.0277, 0.0006], ["S", 0.682, 0.0286, 0.1226], ["B", 0.9187, 0.9782, 0.2523], ["O", 0.9178, 0.8544, 0.5265], ["O", 0.2528, 0.2561, 0.3857], ["O", 0.4186, 0.4945, 0.771], ["Mg", 0.0984, 0.0879, 0.4061], ["O", 0.7541, 0.0756, 0.7785], ["Mg", 0.2249, 0.0817, 0.2346], ["O", 0.1173, 0.261, 0.7385], ["Mg", 0.2524, 0.8158, 0.694], ["O", 0.3238, 0.6148, 0.5085], ["Mg", 0.3316, 0.7791, 0.5403], ["B", 0.5545, 0.5471, 0.5706], ["B", 0.0232, 0.5412, 0.7788], ["O", 0.2093, 0.9243, 0.2679], ["O", 0.591, 0.1038, 0.4336], ["Mg", 0.6682, 0.2382, 0.3552], ["O", 0.7646, 0.9256, 0.8874], ["O", 0.8175, 0.0186, 0.2515], ["O", 0.3196, 0.9462, 0.7614], ["B", 0.0461, 0.9694, 0.5148], ["O", 0.5502, 0.6253, 0.2361], ["Mg", 0.9766, 0.2132, 0.2485], ["O", 0.0656, 0.4443, 0.7878], ["B", 0.2153, 0.6264, 0.3557], ["O", 0.1882, 0.5341, 0.3956], ["Mg", 0.9938, 0.2109, 0.4891], ["O", 0.5337, 0.551, 0.4284], ["B", 0.4849, 0.4304, 0.7484], ["O", 0.6395, 0.8324, 0.4577], ["Mg", 0.5009, 0.4349, 0.2622], ["Mg", 0.6848, 0.7725, 0.6354], ["O", 0.5008, 0.9114, 0.7008], ["O", 0.042, 0.8833, 0.3795], ["O", 0.9889, 0.1932, 0.6295], ["O", 0.9208, 0.5373, 0.5458], ["O", 0.7557, 0.3009, 0.5306], ["Mg", 0.1582, 0.5699, 0.4672], ["O", 0.2561, 0.6231, 0.6993], ["Mg", 0.0313, 0.6892, 0.8631], ["Mg", 0.624, 0.7319, 0.3947], ["B", 0.8933, 0.4125, 0.5218], ["O", 0.5135, 0.9893, 0.8454], ["O", 0.4439, 0.2405, 0.5024], ["Mg", 0.4284, 0.6517, 0.2884], ["B", 0.1024, 0.2303, 0.5994], ["O", 0.947, 0.147, 0.4059], ["Mg", 0.9531, 0.2434, 0.7854], ["O", 0.4176, 0.3225, 0.714], ["O", 0.6945, 0.5177, 0.2871], ["O", 0.837, 0.514, 0.8711], ["Mg", 0.7538, 0.8896, 0.5274], ["Mg", 0.1716, 0.8269, 0.4192], ["O", 0.4404, 0.4478, 0.536], ["Mg", 0.7128, 0.5494, 0.4316], ["Mg", 0.0514, 0.1021, 0.6824], ["O", 0.7461, 0.3915, 0.6539], ["O", 0.8036, 0.0809, 0.5049], ["O", 0.4662, 0.8616, 0.2617], ["O", 0.5954, 0.222, 0.8182], ["O", 0.1197, 0.286, 0.551], ["O", 0.6928, 0.9341, 0.5977], ["Mg", 0.385, 0.3824, 0.6473], ["O", 0.9277, 0.6903, 0.4388], ["O", 0.0165, 0.3913, 0.2248], ["O", 0.054, 0.0879, 0.241], ["O", 0.4868, 0.7844, 0.7793], ["B", 0.7907, 0.981, 0.7553], ["O", 0.943, 0.6072, 0.3007], ["B", 0.6644, 0.2513, 0.6663], ["Mg", 0.7261, 0.0311, 0.4351], ["O", 0.6007, 0.784, 0.3276], ["O", 0.0128, 0.8407, 0.8384], ["Mg", 0.4748, 0.9658, 0.6277], ["Mg", 0.7325, 0.4411, 0.581], ["B", 0.5053, 0.3771, 0.5122], ["O", 0.5663, 0.7336, 0.6989], ["O", 0.6142, 0.6828, 0.5584], ["O", 0.3236, 0.0008, 0.6532], ["Mg", 0.0321, 0.8105, 0.2993], ["O", 0.3153, 0.7375, 0.6178], ["Mg", 0.504, 0.6454, 0.4864], ["O", 0.9867, 0.3999, 0.4902], ["B", 0.8046, 0.4972, 0.2968], ["O", 0.8928, 0.849, 0.2667], ["Mg", 0.3417, 0.9025, 0.3064], ["B", 0.9188, 0.7668, 0.3977], ["Mg", 0.6572, 0.9649, 0.2984], ["Mg", 0.3609, 0.1183, 0.717], ["O", 0.4856, 0.0508, 0.35], ["O", 0.1529, 0.0682, 0.7476], ["O", 0.8871, 0.4939, 0.7623], ["Mg", 0.6286, 0.277, 0.4694], ["O", 0.6283, 0.3612, 0.4005], ["O", 0.5754, 0.4853, 0.6123], ["Mg", 0.675, 0.0935, 0.5525], ["O", 0.1622, 0.9664, 0.5369], ["Mg", 0.8044, 0.5475, 0.7038], ["Mg", 0.1965, 0.0216, 0.6097], ["O", 0.792, 0.3665, 0.3021], ["O", 0.408, 0.4707, 0.3188], ["O", 0.2265, 0.7481, 0.8834], ["Mg", 0.4511, 0.384, 0.3831], ["Mg", 0.605, 0.6751, 0.7661], ["Mg", 0.3484, 0.0352, 0.5044], ["Mg", 0.3257, 0.8203, 0.8163], ["Mg", 0.2346, 0.472, 0.7484], ["O", 0.3429, 0.0068, 0.4279], ["B", 0.5891, 0.132, 0.8556], ["O", 0.6331, 0.5016, 0.7582], ["Mg", 0.7219, 0.4214, 0.8072], ["B", 0.1125, 0.1551, 0.7708], ["Mg", 0.1092, 0.8704, 0.7721], ["O", 0.7919, 0.7182, 0.3741], ["B", 0.9592, 0.8056, 0.6695], ["O", 0.7652, 0.1181, 0.3517], ["Mg", 0.7133, 0.7061, 0.2944], ["O", 0.6492, 0.4618, 0.5067], ["O", 0.0167, 0.9318, 0.6445], ["B", 0.2994, 0.626, 0.6486], ["O", 0.8489, 0.0096, 0.7075], ["Mg", 0.216, 0.3906, 0.3505], ["B", 0.511, 0.8059, 0.7239], ["O", 0.0061, 0.2792, 0.3244], ["O", 0.0389, 0.7667, 0.7002], ["O", 0.6715, 0.176, 0.9004], ["O", 0.2115, 0.2116, 0.6224], ["O", 0.5848, 0.2039, 0.7101], ["B", 0.9094, 0.1842, 0.36], ["O", 0.6653, 0.1531, 0.6307], ["Mg", 0.9989, 0.7243, 0.5149], ["Mg", 0.006, 0.4644, 0.2922], ["O", 0.7655, 0.866, 0.786], ["Mg", 0.7939, 0.0817, 0.6466], ["O", 0.1143, 0.6797, 0.7908], ["O", 0.4621, 0.982, 0.5484], ["O", 0.0356, 0.1313, 0.8158], ["Mg", 0.9194, 0.9403, 0.8452], ["O", 0.1814, 0.7538, 0.4882], ["B", 0.4679, 0.0485, 0.4038], ["O", 0.0657, 0.0709, 0.4806], ["O", 0.4091, 0.2495, 0.2309], ["Mg", 0.2737, 0.4684, 0.5562], ["O", 0.3202, 0.5184, 0.6296], ["O", 0.2331, 0.7579, 0.361], ["O", 0.221, 0.5768, 0.3061], ["Mg", 0.5467, 0.058, 0.7612], ["Mg", 0.6398, 0.9163, 0.833], ["O", 0.8166, 0.7114, 0.6654], ["H", 0.5727, 0.6641, 0.2014], ["H", 0.4717, 0.2362, 0.2083], ["H", 0.4482, 0.871, 0.2254], ["H", 0.0736, 0.4473, 0.1963], ["H", 0.7306, 0.2772, 0.9015], ["H", 0.7632, 0.9625, 0.9212], ["H", 0.2721, 0.796, 0.9151], ["H", 0.7929, 0.5156, 0.9034]]}, "structure_after_r2scan": {"lattice_angstrom": [[10.97, 0.0, 0.0], [-5.485, 9.5, 0.0], [0.0, 0.0, 25.528]], "sites_fractional": [["W", 0.2059, 0.7277, 0.06], ["S", 0.8728, 0.394, 0.9981], ["S", 0.8719, 0.3942, 0.1211], ["W", 0.3728, 0.0614, 0.0605], ["S", 0.0393, 0.7282, 0.9987], ["S", 0.0391, 0.7261, 0.122], ["W", 0.2064, 0.2279, 0.0605], ["S", 0.8749, 0.8944, 0.9993], ["S", 0.8723, 0.8933, 0.1224], ["W", 0.3726, 0.5608, 0.0595], ["S", 0.0392, 0.2268, 0.9989], ["S", 0.0394, 0.2281, 0.1216], ["W", 0.54, 0.8951, 0.0599], ["S", 0.2056, 0.5609, 0.9983], ["S", 0.2068, 0.5614, 0.121], ["W", 0.539, 0.3945, 0.0602], ["S", 0.2058, 0.0607, 0.9992], ["S", 0.2065, 0.0613, 0.1223], ["W", 0.7069, 0.728, 0.0599], ["S", 0.3722, 0.3935, 0.9984], ["S", 0.3729, 0.3958, 0.1216], ["W", 0.873, 0.0602, 0.0608], ["S", 0.5401, 0.7282, 0.9981], ["S", 0.5394, 0.7285, 0.1203], ["W", 0.7065, 0.2277, 0.0597], ["S", 0.3733, 0.8956, 0.9989], ["S", 0.3729, 0.8941, 0.1216], ["W", 0.8726, 0.5606, 0.0599], ["S", 0.5388, 0.2278, 0.9988], ["S", 0.5411, 0.2283, 0.1213], ["W", 0.0397, 0.894, 0.061], ["S", 0.7057, 0.5608, 0.9985], ["S", 0.7064, 0.5611, 0.1216], ["W", 0.0389, 0.3942, 0.0599], ["S", 0.7075, 0.0605, 0.9992], ["S", 0.706, 0.0613, 0.1219], ["B", 0.9114, 0.9766, 0.2521], ["O", 0.9136, 0.8497, 0.5247], ["O", 0.2467, 0.2425, 0.3771], ["O", 0.4127, 0.4817, 0.7725], ["Mg", 0.0942, 0.0812, 0.4048], ["O", 0.7479, 0.0638, 0.7803], ["Mg", 0.2225, 0.0935, 0.2461], ["O", 0.1112, 0.2497, 0.7392], ["Mg", 0.2431, 0.8019, 0.6944], ["O", 0.3156, 0.6064, 0.5097], ["Mg", 0.3207, 0.7698, 0.5418], ["B", 0.5475, 0.536, 0.5698], ["B", 0.0188, 0.5287, 0.7798], ["O", 0.2054, 0.9276, 0.2708], ["O", 0.5832, 0.0953, 0.435], ["Mg", 0.6656, 0.2367, 0.3534], ["O", 0.7618, 0.9194, 0.8894], ["O", 0.8084, 0.0151, 0.2517], ["O", 0.3136, 0.934, 0.7624], ["B", 0.0433, 0.9645, 0.5139], ["O", 0.5461, 0.6275, 0.2344], ["Mg", 0.9654, 0.2103, 0.2497], ["O", 0.0622, 0.4332, 0.7901], ["B", 0.2126, 0.6208, 0.356], ["O", 0.187, 0.5279, 0.3957], ["Mg", 0.9868, 0.2026, 0.4896], ["O", 0.5227, 0.5395, 0.4282], ["B", 0.4792, 0.4187, 0.7489], ["O", 0.6318, 0.8224, 0.4577], ["Mg", 0.5004, 0.4385, 0.2601], ["Mg", 0.6747, 0.7587, 0.6356], ["O", 0.4985, 0.9014, 0.7017], ["O", 0.0334, 0.8744, 0.3791], ["O", 0.9799, 0.1792, 0.6304], ["O", 0.9145, 0.5296, 0.5464], ["O", 0.7492, 0.2928, 0.5313], ["Mg", 0.152, 0.5623, 0.4673], ["O", 0.2497, 0.612, 0.7007], ["Mg", 0.0243, 0.6759, 0.8629], ["Mg", 0.6122, 0.7211, 0.3946], ["B", 0.8868, 0.4049, 0.5221], ["O", 0.5091, 0.9781, 0.8484], ["O", 0.4374, 0.2325, 0.5005], ["Mg", 0.425, 0.6523, 0.2877], ["B", 0.0937, 0.2189, 0.6002], ["O", 0.9462, 0.1457, 0.4057], ["Mg", 0.9475, 0.2323, 0.7857], ["O", 0.4114, 0.3117, 0.7141], ["O", 0.6929, 0.5174, 0.2835], ["O", 0.8291, 0.5002, 0.8707], ["Mg", 0.7474, 0.8807, 0.528], ["Mg", 0.1642, 0.8196, 0.4194], ["O", 0.4329, 0.439, 0.5351], ["Mg", 0.7049, 0.5416, 0.4317], ["Mg", 0.0458, 0.0911, 0.6832], ["O", 0.7394, 0.3815, 0.655], ["O", 0.7966, 0.0717, 0.5052], ["O", 0.4589, 0.8589, 0.2624], ["O", 0.5846, 0.2088, 0.8189], ["O", 0.1104, 0.2764, 0.552], ["O", 0.6856, 0.9227, 0.5984], ["Mg", 0.3789, 0.3715, 0.6474], ["O", 0.919, 0.6804, 0.4382], ["O", 0.018, 0.3907, 0.2236], ["O", 0.0461, 0.0881, 0.2402], ["O", 0.4805, 0.7736, 0.7804], ["B", 0.7844, 0.9691, 0.7569], ["O", 0.9403, 0.6047, 0.2982], ["B", 0.658, 0.2411, 0.6673], ["Mg", 0.718, 0.0222, 0.436], ["O", 0.5956, 0.782, 0.3279], ["O", 0.0064, 0.8286, 0.8396], ["Mg", 0.4684, 0.9549, 0.6288], ["Mg", 0.726, 0.4317, 0.5823], ["B", 0.4979, 0.3689, 0.511], ["O", 0.5585, 0.7198, 0.6999], ["O", 0.6085, 0.6725, 0.5584], ["O", 0.316, 0.9883, 0.6545], ["Mg", 0.0256, 0.8077, 0.2993], ["O", 0.3082, 0.7271, 0.6193], ["Mg", 0.4955, 0.6361, 0.4871], ["O", 0.979, 0.3923, 0.4896], ["B", 0.8017, 0.4951, 0.2936], ["O", 0.8874, 0.8478, 0.2664], ["Mg", 0.3352, 0.8991, 0.3082], ["B", 0.9101, 0.758, 0.3975], ["Mg", 0.6493, 0.963, 0.3001], ["Mg", 0.3543, 0.1071, 0.718], ["O", 0.4842, 0.0478, 0.3498], ["O", 0.146, 0.0563, 0.7487], ["O", 0.8828, 0.4798, 0.7626], ["Mg", 0.625, 0.2714, 0.4693], ["O", 0.6231, 0.3543, 0.3994], ["O", 0.5676, 0.4722, 0.6113], ["Mg", 0.669, 0.0857, 0.5534], ["O", 0.158, 0.9608, 0.5368], ["Mg", 0.8055, 0.5408, 0.7042], ["Mg", 0.1914, 0.0121, 0.6101], ["O", 0.7874, 0.3631, 0.299], ["O", 0.409, 0.4722, 0.3177], ["O", 0.2198, 0.7373, 0.885], ["Mg", 0.445, 0.3747, 0.3817], ["Mg", 0.5988, 0.6622, 0.7669], ["Mg", 0.3445, 0.0278, 0.5039], ["Mg", 0.3193, 0.8069, 0.8168], ["Mg", 0.2301, 0.4612, 0.7496], ["O", 0.3359, 0.9997, 0.4265], ["B", 0.5841, 0.1217, 0.8563], ["O", 0.6277, 0.4902, 0.7583], ["Mg", 0.7142, 0.4061, 0.8055], ["B", 0.1065, 0.1441, 0.7718], ["Mg", 0.1028, 0.8595, 0.7731], ["O", 0.7826, 0.7101, 0.3738], ["B", 0.9517, 0.7938, 0.6698], ["O", 0.7621, 0.1174, 0.3523], ["Mg", 0.7091, 0.7045, 0.2953], ["O", 0.6426, 0.4538, 0.5059], ["O", 0.0124, 0.9208, 0.6454], ["B", 0.2924, 0.6149, 0.6498], ["O", 0.8432, 0.9982, 0.7093], ["Mg", 0.2133, 0.3868, 0.3485], ["B", 0.505, 0.7939, 0.7247], ["O", 0.0011, 0.279, 0.3244], ["O", 0.0277, 0.7521, 0.7018], ["O", 0.6746, 0.1735, 0.8994], ["O", 0.204, 0.201, 0.6228], ["O", 0.5788, 0.193, 0.7115], ["B", 0.9064, 0.1831, 0.3606], ["O", 0.6586, 0.1426, 0.6319], ["Mg", 0.9905, 0.7163, 0.5149], ["Mg", 0.004, 0.4634, 0.2919], ["O", 0.7587, 0.8533, 0.7876], ["Mg", 0.7855, 0.0683, 0.6483], ["O", 0.1085, 0.6679, 0.7918], ["O", 0.4545, 0.9723, 0.5493], ["O", 0.0296, 0.1201, 0.8168], ["Mg", 0.9142, 0.9298, 0.8457], ["O", 0.1733, 0.7457, 0.4881], ["B", 0.4631, 0.0432, 0.4038], ["O", 0.0644, 0.0664, 0.4793], ["O", 0.404, 0.2521, 0.2298], ["Mg", 0.2656, 0.4586, 0.557], ["O", 0.3141, 0.5082, 0.6304], ["O", 0.2291, 0.7516, 0.3616], ["O", 0.2175, 0.572, 0.3059], ["Mg", 0.5398, 0.0449, 0.7616], ["Mg", 0.6338, 0.9042, 0.8344], ["O", 0.8094, 0.6994, 0.6643], ["H", 0.5783, 0.6776, 0.202], ["H", 0.4653, 0.2273, 0.2115], ["H", 0.4412, 0.8708, 0.2264], ["H", 0.0901, 0.45, 0.1995], ["H", 0.7312, 0.2753, 0.8975], ["H", 0.7695, 0.9779, 0.9186], ["H", 0.2682, 0.7926, 0.9151], ["H", 0.7808, 0.5098, 0.9006]]}, "definitions": "The barrier for holes is the channel's valence edge less the insulator's, and that for electrons is the insulator's conduction edge less the channel's. By our own rule, the glass's valence edge passes over one filled level for every 20 anions, which in oxides usually puts it 0.2 to 0.7 eV under the highest, and with nitrogen can put it further. Its conduction edge passes over up to as many empty levels that are spread over fewer than ten atoms.", "run_times": ["r²SCAN and HSE06 on the channel in our DFT code, 2 runs (3 to 12 atoms): 22 to 28 s each on 16 vCPUs (AMD EPYC, Intel Xeon).", "melt, quench and vibrations of the glass with PET-MAD, 6 runs (129 atoms): 2,353 to 2,825 s each on 4 vCPUs (AMD EPYC).", "r²SCAN relaxation of the glass in our DFT code, 6 runs (129 atoms): 136 to 597 s each on 16 vCPUs (AMD EPYC, Intel Xeon).", "levels of the glass in our DFT code, once with HSE06 and twice with dielectric-dependent PBE0, 6 runs (129 atoms): 251 to 660 s each on 16 vCPUs (Intel Xeon).", "melt and quench of the film with PET-MAD, 16 runs (156 atoms): 1,926 to 3,214 s each on 4 vCPUs (AMD EPYC).", "relaxation of the sheet on the film with PET-MAD and D3, 16 runs (192 atoms): 480 to 947 s each on 4 vCPUs (AMD EPYC, Intel Xeon).", "r²SCAN+rVV10 relaxation of the stack in our DFT code, 16 runs (192 atoms): 54 to 220 s each on 16 vCPUs (AMD EPYC, Intel Xeon)."]}